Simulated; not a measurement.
{"formula": "Cu2Mn3Ti(PO4)6", "space_group": "P1", "property": "magnetic ground state among collinear orders", "method": {"name": "r²SCAN+U (U = 1.7 eV on Mn and 1.4 eV on Ti)", "program": "dft", "known_error": "On oxides and halides with a U in our tests, it told rightly whether a magnet has a net moment or is an antiferromagnet in 158 of 184, missed measured ordered moments by 0.3 μB on average, and gave an order to 10 of 11 that really have none. Its competing phases and elements may have used any of our builds. Put on one zero, their energies agreed within 0.13 meV per atom in nine of ten, but about one magnetic run in fifty ended in another state."}, "notes": ["The moments are spins alone, and a site's is that within a sphere whose radius is about 0.4 of its atom's shortest bond.", "A label such as Cu2 counts that element's sites, in the structure's order.", "r²SCAN binds monovalent Cu in oxides too weakly against divalent Cu and the metal, by about 0.1 eV for each Cu atom in our test against measurement. So it makes Cu₂O unstable against CuO and Cu, though the real one is stable.", "With a U, an order of the d orbitals can distort a crystal far more than it really does."], "caution": "Some of these results are doubtful; see the notes after them.", "structure": {"cell": {"a": 8.116, "b": 8.362, "c": 8.446, "alpha": 116.45, "beta": 92.67, "gamma": 118.23}, "sites": [["Cu", "1a", 0, 0, 0], ["Cu", "1a", 0.4876, 0.9843, 0.4869], ["Mn", "1a", 0.354, 0.2829, 0.6421], ["Mn", "1a", 0.6257, 0.6929, 0.3308], ["Mn", "1a", 0.8463, 0.2733, 0.1331], ["Ti", "1a", 0.1298, 0.6973, 0.8375], ["P", "1a", 0.0261, 0.7673, 0.2332], ["P", "1a", 0.2453, 0.5105, 0.4547], ["P", "1a", 0.4319, 0.198, 0.9504], ["P", "1a", 0.5567, 0.7819, 0.0241], ["P", "1a", 0.7261, 0.4535, 0.5061], ["P", "1a", 0.9483, 0.2026, 0.7446], ["O", "1a", 0.0221, 0.4374, 0.8208], ["O", "1a", 0.0511, 0.8132, 0.0711], ["O", "1a", 0.0919, 0.3476, 0.2555], ["O", "1a", 0.1045, 0.1632, 0.6823], ["O", "1a", 0.1743, 0.6231, 0.603], ["O", "1a", 0.2231, 0.0033, 0.9129], ["O", "1a", 0.2236, 0.9103, 0.3891], ["O", "1a", 0.2972, 0.3803, 0.4987], ["O", "1a", 0.3884, 0.798, 0.9603], ["O", "1a", 0.4187, 0.6925, 0.4455], ["O", "1a", 0.4386, 0.176, 0.7595], ["O", "1a", 0.4476, 0.3959, 0.0933], ["O", "1a", 0.5445, 0.8009, 0.2123], ["O", "1a", 0.5474, 0.589, 0.8778], ["O", "1a", 0.5536, 0.2723, 0.5178], ["O", "1a", 0.5918, 0.1658, 0.0041], ["O", "1a", 0.6701, 0.5791, 0.4603], ["O", "1a", 0.7514, 0.0557, 0.5879], ["O", "1a", 0.7645, 0.9835, 0.0693], ["O", "1a", 0.7983, 0.3376, 0.3592], ["O", "1a", 0.8782, 0.8178, 0.3031], ["O", "1a", 0.8804, 0.6153, 0.7024], ["O", "1a", 0.9266, 0.1631, 0.9101], ["O", "1a", 0.9462, 0.5295, 0.1484]], "relaxed_in": "r²SCAN+U (U = 1.7 eV on Mn and 1.4 eV on Ti)", "starting_structure": "a calculated one from the Materials Project"}, "values": {"magnetic_order": "ferrimagnetic", "kind_of_order_is_decided_in_this_method": false, "net_moment_μB_per_formula_unit": 9.0, "magnetisation_T": 0.25, "site_moments_μB": {"Cu2": -0.73, "Cu1": -0.7, "Mn1": 3.3, "Mn3": 2.55, "Mn2": 3.26, "O24": 0.03, "O6": -0.05, "O2": -0.05, "O10": -0.04, "O12": 0.05, "O23": -0.07, "O19": -0.07, "O7": -0.03, "O15": -0.05}, "list_of_orders": [{"order": "the ground state's order (spins opposed in all of the Cu2–Mn2 pairs at 2.96 Å, all of the Cu2–Mn1 pairs at 2.98 Å, none of the Mn2–Mn3 pairs at 4.39 Å and all of the Cu2–Mn3 pairs at 4.98 Å)", "energy_meV_per_magnetic_atom": -4.1}, {"order": "spins opposed in all of the Cu2–Mn2 pairs at 2.96 Å, all of the Cu2–Mn1 pairs at 2.98 Å, all of the Mn2–Mn3 pairs at 4.39 Å and all of the Cu2–Mn3 pairs at 4.98 Å", "energy_meV_per_magnetic_atom": -3.9}, {"order": "spins opposed in all of the Cu2–Mn2 pairs at 2.96 Å, all of the Cu2–Mn1 pairs at 2.98 Å, all of the Mn2–Mn3 pairs at 4.39 Å and none of the Cu2–Mn3 pairs at 4.98 Å", "energy_meV_per_magnetic_atom": -3.6}, {"order": "parallel spins on Cu2, Mn1, Mn3 and Mn2 with Cu1 opposed", "energy_meV_per_magnetic_atom": 0}]}, "ground_state": {"method": "r²SCAN+U", "program": "dft", "energy_above_hull_meV_per_atom": 49}, "notes_on_the_results": {"notes": ["By their coarse meshes of k-points, the list's energies can be several meV off.", "The crystal's relaxation began in space group R3 with 36 atoms in the primitive cell, and didn't keep that symmetry.", "The magnetic order is undecided, since the lowest states are too close to rank with confidence. One of them has opposed spins and no net moment, and the values are for another. Spins are opposed in all of the Cu1–Mn3 pairs at 2.93 Å and in all of the Cu2–Mn2 pairs at 2.96 Å.", "This is the lowest state found from 70 collinear starts. The list's distances and energies, per Cu or Mn atom, are from rougher runs with fewer k-points, on the structure relaxed from parallel spins. With the full k-points, and relaxed only where that promised a gain, this state lies 4.1 meV per Cu or Mn atom below the state whose large Cu and Mn spins are parallel. Relaxing this order promised next to no gain, so its structure is the one to which the parallel start relaxed. The gap depends on the order: in r²SCAN+U and on the same k-points, another state, with opposed spins and no net moment, has a gap that is 0.15 eV wider. The list leaves out further states, from −3.6 up.", "The electrons with a U may settle in several states, and this is the lowest that a search found in this cell. The orbitals with a U have less symmetry than the starting structure, and the atoms were free to follow. A run that starts from free atoms' orbitals, with high parallel spins, ends instead in a metal. That lies 3 meV per atom above the lowest state that a search of the orbitals finds, with both on a starting guess that a learned potential had relaxed and DFT hadn't.", "The crystal has moments on Cu, which has no U, and in our tests on such compounds the gap in r²SCAN+U was typically a third of HSE06's."]}}